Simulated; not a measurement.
{"formula": "MnPd6Ga2", "space_group": "C2/m", "property": "plasma frequency and Fermi velocity", "method": {"name": "r²SCAN", "program": "The DFT code and BoltzTraP2 26.3.1", "known_error": "In our tests on 28 metals, its plasma frequencies missed the measured ones by 13% in the median and were mostly too high, most of all in the magnets Fe and FeSn, at 1.7 and 2.6 times the measured."}, "notes": ["BoltzTraP2 interpolated the bands from 4498 irreducible k-points. The sums over the Fermi surface are at 300 K, without spin–orbit coupling. The plasma frequency is Drude's, unscreened. All electrons are taken to have one mean free path λ, which isn't calculated. Correlations that make electrons heavier are left out.", "These are the figures of the magnetic order that is given, and can change much with that order.", "The remaining notes are on the crystal's structure and ground state.", "r²SCAN can give a metal moments that are too large, or that the real one lacks, and can choose the wrong order."], "structure": {"cell": {"a": 8.28, "b": 4.053, "c": 8.048, "beta": 101.91}, "sites": [["Mn", "2a", 0, 0, 0], ["Pd", "4i", 0.006, 0, 0.3191], ["Pd", "4i", 0.3374, 0, 0.4452], ["Pd", "4i", 0.3386, 0, 0.0989], ["Ga", "4i", 0.3168, 0, 0.7612]], "relaxed_in": "r²SCAN", "starting_structure": "a calculated one from the Alexandria database"}, "values": {"plasma_frequency_eV": 4.23, "rms_fermi_velocity_1e5_m_per_s": 4.76, "resistivity_times_mean_free_path_1e-16_ohm_m2": 14.6, "lowest_plasma_frequency_eV": 4.02, "highest_plasma_frequency_eV": 4.33, "resistivity_times_mean_free_path_along_best_axis_1e-16_ohm_m2": 13.1, "resistivity_times_mean_free_path_along_worst_axis_1e-16_ohm_m2": 15.7}, "ground_state": {"method": "r²SCAN", "program": "dft", "energy_above_hull_meV_per_atom": 71, "magnetic_order": "antiferromagnetic"}, "notes_on_the_results": {"notes": ["The plasma frequency is 4.02 eV at 7° from [101] and 4.33 across that direction, with a root mean square of 4.23. On their own k-mesh, these sums have 0.44 states per eV and atom at the Fermi level.", "The resistivity times λ is 13.1 × 10⁻¹⁶ Ω m² along b, 15.2 at 11° from [10−1] and 15.7 at 12° from [101], with a harmonic mean of 14.6."]}, "run_times": {"this_property": ["r²SCAN single point with band energies, 27 runs (18 atoms, 336 k-points, spin-polarised): from 52 s (bands at 88 k-points) to 3.7 min (bands at 321 k-points) on 16 vCPUs, summing to 48 min.", "BoltzTraP2, band interpolation and Boltzmann transport, 4 runs (18 atoms, 14 bands): from 5 s (88 irreducible k-points) to 19 s (1,598 irreducible k-points) on 4 vCPUs (AMD EPYC), summing to 44 s.", "BoltzTraP2, band interpolation and Boltzmann transport (18 atoms, 14 bands, 4,498 irreducible k-points): 78 s on 32 vCPUs (AMD EPYC).", "Together these used 14 vCPU-hours."]}}